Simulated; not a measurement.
{"formula": "Y8SnSb5", "space_group": "I-4", "property": "Mössbauer parameters", "of": {"nucleus": "119Sn"}, "method": {"name": "r²SCAN+rVV10", "program": "dft", "known_error": "In our tests its isomer shifts missed 27 measured ones by 0.12 mm/s on average, and its splittings were typically a quarter off, and too large for tin(II)."}, "notes": ["The parameters are for atoms at rest. Velocities are for the γ ray of 23.87 keV. The splitting has the sign of eQVzz, for the excited level's tabulated quadrupole moment Q of −132 mb (Stone, IAEA, INDC(NDS)-0833, 2021).", "The hyperfine field rests on the calculated magnetic order, leaves out its orbital and dipolar parts, and isn't given as a value. At Sb in Pd₂MnSb it was 15% too large (Phys. Rev. C 13, OSTI 7362589).", "The isomer shift is against CaSnO₃ or SnO₂, from the density at the nucleus by a straight line that is fitted to the measured shifts of 27 sites. How well it ranks similar crystals hasn't been tested.", "Spin–orbit coupling is left out, which can move the gradients at and beside Sn and Sb. In our tests it moved some heavy elements' by next to nothing, and Bi's in Bi₂Se₃ by over half.", "The gradients are those of the magnetic state, whose order, uneven filling of the orbitals or slight distortion can give a site a gradient or an asymmetry that the structure's symmetry forbids."], "caution": "The crystal's structure or ground state is in some doubt; see the notes after the results.", "structure": {"cell": {"a": 9.197, "c": 9.213}, "sites": [["Y", "8g", 0.0715, 0.1774, 0.3018], ["Y", "8g", 0.0723, 0.3206, 0.9466], ["Sn", "2a", 0, 0, 0], ["Sb", "2c", 0, 0.5, 0.25], ["Sb", "8g", 0.1241, 0.2502, 0.624]], "relaxed_in": "r²SCAN+rVV10", "starting_structure": "a calculated one from the Alexandria database"}, "values": {"sites": {"Sn": {"isomer_shift_mm_per_s": 1.79, "quadrupole_splitting_mm_per_s": -0.45, "Vzz_1e21_V_per_m2": 5.46, "asymmetry": 0, "Vzz_axis": "along c", "contact_hyperfine_field_T": null}}}, "ground_state": {"method": "r²SCAN+rVV10", "program": "dft", "energy_above_hull_meV_per_atom": 40, "magnetic_order": "ferromagnetic"}, "notes_on_the_results": {"notes": ["At Sn the calculation gives a contact hyperfine field of −14.4 T, counted as positive along the crystal's net spin moment.", "By Löwdin's projections, Sn's valence shell holds 1.35 s and 3.34 p electrons, of which the p orbital along the axis of Vzz holds 1.10 electrons, and the two across it 1.12 each on average. These counts move charge from anions to cations, so they compare only between sites with like neighbours, and to about 0.03 electron. In our tests an imbalance of under 0.2 electron followed the gradient poorly. In a few test crystals an s electron was worth about +3.6 mm/s of shift, and a p electron −0.4.", "The remaining notes are on the crystal's structure and ground state.", "DFT often gives a metal weak moments that the real one lacks, so this one's may not be real."]}, "run_times": {"this_property": ["r²SCAN+rVV10 single point with electric field gradients, 2 runs (14 atoms, spin-polarised): 1.8 min (256 k-points) and 2.6 min (500 k-points) on 16 vCPUs (AMD EPYC).", "r²SCAN+rVV10 single point (14 atoms, 256 k-points, spin-polarised): 1.8 min on 16 vCPUs (AMD EPYC).", "Together these used 1.7 vCPU-hours."]}}